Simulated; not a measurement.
{"formula": "SrFeO2Cl", "space_group": "C2/m", "property": "refractive index and optical absorption", "method": {"name": "r²SCAN+U by independent particles, moved to HSE06's gap, without excitons, local fields, phonons or spin–orbit coupling", "program": "dft", "known_error": "We have no test on magnets, and in our tests on 54 other crystals with direct gaps over 1.2 eV, it missed the refractive index measured below the gap by 3% on average."}, "notes": ["In a magnet one shift for all transitions is crude, and those within an ion's own shell, which colour many such crystals, are missing. Its magnetic order, with its orbitals, has less symmetry than the given structure, and so adds to any difference between polarisations. Domains, or warmth, would average that part out.", "The onsets share the error of HSE06's gap. In our tests on 44 magnetic insulators of 3d metals, HSE06 missed the measured gap, mostly an edge of absorption, by 0.7 eV on average, and was usually too wide.", "The remaining notes are on the crystal's structure and ground state.", "In our tests on oxides, the gap in r²SCAN with a U missed measured ones by 0.5 eV on average, and was about as often too wide as too narrow.", "r²SCAN+U can choose the wrong magnetic order, or give one to a crystal that really has none."], "structure": {"cell": {"a": 10.057, "b": 3.934, "c": 9.341, "beta": 102.74}, "sites": [["Sr", "4i", 0.1053, 0, 0.2898], ["Fe", "4i", 0.3621, 0, 0.9981], ["O", "4i", 0.1828, 0, 0.0472], ["O", "4i", 0.4784, 0, 0.85], ["Cl", "4i", 0.1647, 0, 0.623]], "relaxed_in": "r²SCAN+U (U = 2.5 eV on Fe)", "starting_structure": "a calculated one, made by putting other elements into a structure from the Materials Project or the Crystallography Open Database and relaxing it with the learned potential PET-OMat"}, "values": {"refractive_index_at_long_wavelengths": 1.85, "electronic_permittivity": 3.44, "refractive_index_at_589_nm": 1.91, "refractive_index_at_589_nm_by_polarisation": {"nearly perpendicular to the ab plane": 1.82, "at 16° from a": 1.93, "at 16° from b": 1.96}, "birefringence_at_long_wavelengths": 0.109, "birefringence_at_589_nm": 0.14, "abbe_number": 22, "onset_of_direct_absorption_at_1_per_μm_eV": 3.66, "onset_above_band_gap_eV": 0.0, "onset_of_direct_absorption_at_10_per_μm_eV": 3.89, "direct_absorption_at_589_nm_per_μm": 0, "efficiency_of_an_ideal_solar_cell_0.5_μm_thick_by_direct_absorption_percent": 0.6}, "ground_state": {"method": "r²SCAN+U", "program": "dft", "energy_above_hull_meV_per_atom": 19, "magnetic_order": "antiferromagnetic"}, "notes_on_the_results": {"notes": ["Every transition is moved up by 1.00 eV, which makes the least direct gap 3.66 eV, as in HSE06. That is also its band gap.", "The transition across r²SCAN+U's least direct gap is weak: its Kane energy 2|p|²/m is 0.08 eV, as a mean over polarisations. The first transition at that point whose mean Kane energy is 1 eV or more lies 2.74 eV higher.", "Some polarisation reaches 1 per μm at 3.66 eV, and at 4.07 eV all of them do, a spread of 0.41 eV. The first polarisation lies at 28° from a and the last at 15° from c, 85° apart.", "Up to 11 eV, the mean ε₂, smoothed by 0.1 eV, has peaks of 1.3 at 3.9 eV, 2.8 at 5.4 eV, 2.2 at 6.3 eV and 4.0 at 10.7 eV."]}, "run_times": {"this_property": ["HSE06 single point with band energies (20 atoms, 24 k-points, bands at 4 k-points, spin-polarised): 27 s on 16 vCPUs (AMD EPYC).", "r²SCAN+U single point with independent-particle optics (20 atoms, 112 k-points, 202 bands, k·p interpolation between the k-points, spin-polarised): 72 s on 16 vCPUs (AMD EPYC).", "r²SCAN+U single point with independent-particle optics (20 atoms, 112 k-points, 1 k-point for the optics, 75 empty bands, spin-polarised): 28 s on 16 vCPUs (AMD EPYC).", "Together these used 34 vCPU-minutes."]}}